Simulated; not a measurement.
{"material": "amorphous Sb₂S₃", "nominal_atomic_percent": {"S": 60.0, "Sb": 40.0}, "how_its_cells_were_made": "A learned potential (a NEP) cooled 6 melts of about 100 atoms (starting temperature 1200 K) at 0.7 K/ps, under 0.3 GPa, and another, PET-MAD, annealed them. VASP, in r²SCAN+rVV10 without spin, then relaxed each glass's atoms and volume at 0 K. The melts were cooled under a load, which was chosen to bring six trial glasses near their measured densities. So fast a quench leaves more disorder than a real glass has, and the composition may really crystallise or unmix.", "cell": "Number 4 of 6. One cell's values scatter about the glass's.", "atoms_in_the_cell": {"S": 60, "Sb": 40}, "structure": {"method": "A learned potential's quench, last relaxed in r²SCAN+rVV10 by our DFT code.", "cubic_cell_side_angstrom": 14.083, "positions_angstrom": {"S": [[11.6, 4.68, 10.94], [12.52, 5.67, 3.76], [9.55, 7.22, 5.07], [4.57, 8.29, 0.32], [2.0, 10.02, 4.97], [2.37, 2.12, 7.26], [9.54, 4.85, 1.92], [6.12, 0.95, 0.67], [12.98, 9.31, 0.5], [12.7, 5.59, 0.23], [12.36, 10.73, 6.57], [9.29, 1.68, 13.01], [6.19, 5.97, 5.82], [1.46, 7.93, 2.11], [3.02, 12.35, 9.19], [13.5, 14.02, 6.96], [12.72, 8.15, 11.12], [5.72, 3.18, 7.62], [13.35, 11.69, 9.67], [0.99, 5.15, 5.86], [9.83, 7.38, 13.19], [1.16, 8.94, 8.45], [0.36, 13.1, 0.51], [1.59, 7.3, 12.38], [7.83, 7.96, 8.03], [8.07, 4.57, 11.13], [3.23, 5.72, 8.36], [3.62, 10.81, 12.33], [12.98, 3.2, 8.42], [5.21, 7.25, 11.16], [12.52, 6.8, 8.06], [7.67, 8.61, 2.23], [0.42, 2.52, 3.17], [6.23, 4.6, 0.24], [10.52, 10.34, 3.48], [9.48, 4.65, 8.0], [13.42, 2.14, 13.5], [13.51, 12.15, 3.62], [2.64, 13.55, 3.63], [5.42, 11.03, 4.12], [6.05, 2.98, 3.62], [7.13, 1.08, 10.24], [4.0, 5.64, 2.98], [8.7, 11.17, 6.46], [6.2, 11.21, 9.87], [7.63, 10.13, 13.06], [1.91, 4.28, 0.29], [10.64, 2.6, 4.7], [3.5, 0.38, 12.29], [9.73, 10.44, 10.04], [6.28, 13.83, 6.96], [9.71, 0.59, 7.23], [0.86, 0.95, 10.23], [4.56, 3.6, 10.85], [4.66, 9.44, 7.15], [4.41, 11.82, 1.04], [8.64, 12.83, 0.82], [8.38, 13.89, 3.99], [11.65, 12.99, 12.66], [11.41, 0.6, 1.97]], "Sb": [[2.57, 8.11, 6.63], [11.37, 9.38, 12.7], [3.82, 11.46, 5.88], [4.91, 1.55, 9.27], [0.54, 11.23, 7.58], [10.02, 7.97, 2.77], [1.74, 12.97, 11.27], [3.88, 6.31, 12.96], [11.64, 3.69, 2.59], [7.58, 9.34, 10.67], [11.72, 4.76, 6.93], [0.8, 5.0, 3.39], [6.81, 2.69, 12.21], [10.43, 4.96, 13.61], [9.79, 3.23, 9.96], [9.9, 9.41, 7.73], [7.29, 8.18, 5.67], [12.07, 12.44, 1.04], [5.13, 12.69, 12.9], [8.58, 1.13, 1.5], [3.83, 8.07, 2.69], [0.06, 2.29, 6.43], [1.32, 9.11, 14.0], [3.36, 4.2, 6.36], [4.87, 2.97, 1.41], [12.85, 0.04, 9.34], [1.5, 11.79, 2.31], [5.54, 5.3, 9.26], [7.29, 7.87, 13.99], [1.29, 1.93, 0.88], [10.87, 0.15, 4.41], [9.23, 13.31, 12.55], [5.04, 13.18, 2.96], [10.97, 6.87, 9.92], [12.79, 9.88, 4.33], [7.82, 1.45, 5.89], [8.2, 12.85, 8.2], [6.46, 5.41, 3.44], [3.92, 10.15, 9.93], [0.09, 4.37, 12.71]]}}, "density": {"method": "The volume that VASP's r²SCAN+rVV10 gave after the learned potential's quench.", "known_error": "It was about 4% under the measured density in 32 chalcogenide glasses and films.", "g_per_cm3": 4.04}, "thermal_conductivity": {"method": "Calculated by the harmonic theory of Allen and Feldman, in r²SCAN+rVV10 without spin, by our plane-wave PAW DFT code. That relaxed the cell's atoms again at its volume, to 0.003 eV/Å, and found its force constants by perturbation theory, at 300 eV and Γ. They were interpolated to 4×4×4 wavevectors, with the long-ranged forces of the Born charges. A mode's diffusivity sums its couplings to the others by the heat flux, and we gave that sum's delta function a Gaussian's standard deviation of 0.46 meV, which is four spacings of the lower half of the modes. The modes have Bose–Einstein statistics, and the structure is frozen at every temperature. Anharmonicity, the long free paths of sound waves, any electrons' heat and a film's interfaces are left out.", "known_error": "It usually reads low, and it failed its check on changes. For about 35 chalcogenide glasses and films at room temperature, it gave a median of about 0.75 of the measured value, and 0.6 to 1.15 for eight in ten. Most bulk selenides read about 0.7, as did Ge₂Sb₂Te₅, the best-measured film, while one laboratory's films and two Te-rich glasses mostly read high. It followed the changes among bulk Ge–Ga–Se glasses, but among like tellurides it did worse than assuming none. Other temperatures are unchecked, and many such glasses soften or crystallise below 600 K.", "at_300_k_w_per_m_k": 0.226, "along_x_y_and_z_at_300_k_w_per_m_k": [0.228, 0.203, 0.248], "by_temperature_w_per_m_k": {"100 K": 0.173, "150 K": 0.199, "200 K": 0.214, "250 K": 0.222, "300 K": 0.226, "400 K": 0.231, "500 K": 0.234, "600 K": 0.235}}, "dielectric_response": {"method": "Perturbation theory in r²SCAN+rVV10 by our DFT code, on one shifted k-point, with the ions' part from the harmonic modes at Γ. One soft mode can dominate that part in a cell.", "known_error": "These weren't checked against measurements, and defect levels in a quenched cell's gap can inflate them. In 99 chalcogenide cells the electronic constant was a median 6% above that of a method in VASP, and the static one 9%.", "electronic_dielectric_constant": 7.83, "static_dielectric_constant": 20.2, "mean_born_charges_e": {"S": -2.18, "Sb": 3.27}}, "run_times": ["r²SCAN+rVV10 relaxation, perturbation theory with a field and Allen–Feldman sums in our DFT code (100 atoms): 577 s on 16 vCPUs (AMD EPYC)."]}